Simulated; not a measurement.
{"defect": "a vacancy of N", "passivant": "O", "place": "1.4 Å into the amorphous Si₃N₄ from interface 2, the N face, (000-1), of Al₀.₂₅Ga₀.₇₅N under Si₃N₄", "stack": "Si₃N₄ on the polar faces of Al₀.₂₅Ga₀.₇₅N", "series": ["the passivants of one N vacancy (at N274, a vacancy of N) in a stack of Si₃N₄ on the polar faces of Al₀.₂₅Ga₀.₇₅N, by the passivant", "O, at the vacancy that N274 leaves in a stack of Si₃N₄ on the polar faces of Al₀.₂₅Ga₀.₇₅N, and in stacks of the same bonding, by the channel's share of Al"], "model": "The clean cell has 292 atoms and is 11.5 × 11.5 Å in the plane. It repeats 12 Å of Al₀.₂₅Ga₀.₇₅N and 11 Å of amorphous Si₃N₄, with no vacuum. In the plane the Al₀.₂₅Ga₀.₇₅N has r²SCAN's lattice constant of GaN (a = 3.184 Å). About a quarter of each plane's cations are Al, at random, but its band edges are an ordered alloy's. The film is one small network of about 3.0 g/cm³, which stands in for the glass. 10% of its atoms are H, which its band edges and permittivity leave out. Interface 1 has ten Ga–N and three Al–N bonds to the film. Interface 2 has seven N–Si bonds to the film, with three threefold N atoms left unbonded to it. Both faces' bonding was chosen by counting electrons, to fill every bond and to offset the crystal's polarisation. In r²SCAN the highest filled level, which lies mostly on N in the film, is 0.5 eV over the channel's valence edge. The cell has one twofold N atom, five fourfold N atoms and one fivefold Si atom. The cell has the bonds of a model of Si₃N₄ on the polar faces of GaN. That is one of 48 networks that were annealed by switching bonds under a model of springs, with 21 H atoms on chosen sorts of site. The learned potential PET-MAD relaxed the lowest, and r²SCAN chose among eight for a low energy, a clean gap, a small field in the channel and a usual density. The cell was aged until 47 anneals and pushes with PET-MAD proposed nothing that r²SCAN put 0.01 eV lower. r²SCAN then relaxed its atoms and its period. A real interface has many local structures, and this is only one.", "method": "Plane-wave PAW DFT in our DFT code, with waves that fade out about a cutoff of 510 eV and end at 561, the one k-point (¼, ¼, ¼) and 0.01 eV of Gaussian smearing. The meta-GGA r²SCAN and the screened hybrid HSE06 each relaxed all the atoms, at a fixed lattice. The learned potential PET-MAD, which knows no charge, relaxed 72 starts of the bare defect and 48 with the passivant, and proposed their forms. Rough neutral single points, and then the relaxed states' orbitals, suggested which charges could be stable with the Fermi level between about 0.0 and 5.0 eV on HSE06's scale below. No charge past ±4 was tried, nor past ±2 in a cell that differs from the clean one only by an O atom or an added H. r²SCAN relaxed the likeliest forms, and any that were built by rule, with the charge +3, +2, +1, 0 or −1 when bare and +3, +2, +1, 0 or −1 with the passivant. In each charge that the bare defect or the passivated one held, it also relaxed any new form among the lowest two that another learned potential found from those forms and 32 or more distortions. For the bare and the passivated defect that search had two rounds, whose starts and forms are counted together, repeats included. The second had more and other distortions, and handed up to twice as many forms to r²SCAN. The search also started again from lower forms that other searches of this cell had reached. The bare defect's new moves were then tried in the passivated cell too. HSE06 relaxed the lowest of them, and further starts. Each charge's lowest state was then solved again with a free spin and a search for lower electronic states. A charge counts only if it stays at the defect, and its periodic images are removed by this study's own solution of Komsa and Pasquarello's model for layered dielectrics. The single points are only of the charges that HSE06 holds. So small a cell can't show a shallow level. A layer's band edges are calculated apart, in the same functional on a k-mesh, and lined up by the potential at its inner atoms. They are the bulk material's, and lack a thin layer's confinement, though a monolayer's are those of the lone sheet. A crystal's have r²SCAN's shift from spin–orbit coupling, which nothing else has, and a glass's lie in the tails of its bands. No energy has vibrations or temperature.", "known_errors": "Against 10 measured activation energies of H₂'s reaction with dangling bonds and of the H's loss, with zero-point terms, HSE06 was 0.35 eV off on average (16% of their size). That missed our marks, but beat predicting no change between like cases. The others' mean misses were: HISS 0.36 eV (17%), r²SCAN 0.39 eV (18%). At the Si and Ge of a channel, its barriers counted from H₂ in the gas were on average 0.33 eV too low (21%), and its energies to free an H atom 0.48 eV too high (18%). Some of the measured barriers count from H₂ dissolved in the oxide, which could move that first error by 0.1 eV (6%) either way. Those are all in Si, SiGe, SiC or SiO₂, and no other material's, passivant's or step's energy was checked. r²SCAN's anharmonic X–H stretches were on average 2.6% from 12 measured ones, some of them on free surfaces. That failed our check, as it did no better between like cases than predicting no change. Against 10 measured levels of dangling bonds at Si and SiC under SiO₂, HSE06 was 0.58 eV off on average (28% of the gap). That failed our check, as it did no better between like cases than predicting no change. On Si its +1/0 levels were on average 0.31 eV too low (28%), and its 0/−1 levels 0.13 eV too high (12%). On SiC those of a C adatom over a second-layer C, which may not be the measured centre, were 2.01 eV too high (62%). On the hollow site, which was tried afterwards, its +1/0 level was 0.43 eV too low (13%), and its 0/−1 level 0.92 eV too high (28%). Against 46 measured levels of main-group defects in bulk crystals, placed in the middle of such stacks' channels, HSE06 gave a value for 43, and was 0.13 eV off on average (7% of the gap). That missed our marks, but beat predicting no change between like cases. Against 24 measured levels of transition metals placed likewise, HSE06 was 0.18 eV off on average (13% of the gap). That passed our check. Against 9 measured levels in insulators, which are less surely assigned, HSE06 gave a value for 7, and was 0.54 eV off on average (8% of the insulator's calculated gap), mostly too low. That missed our marks, but beat predicting no change between like cases. Against 36 measured valence offsets at insulators, HSE06 was 0.73 eV off on average (36% of their size), mostly too low. That missed our marks, but beat predicting no change between like cases. HSE06's isotropic hyperfine couplings were a median of 22% from 9 measured ones. That missed our marks, but beat predicting no change between like cases. This stack's HSE06 barrier for holes from Al₀.₂₅Ga₀.₇₅N into amorphous Si₃N₄, at its (0001) face, is 0.83 eV (19% of the latter layer's calculated gap) under one laboratory's measurement. This stack's HSE06 barrier for electrons from Al₀.₂₅Ga₀.₇₅N into amorphous Si₃N₄, at its (0001) face, is 0.70 eV (94%) over one laboratory's measurement. At the nitride's K centre (a dangling bond on Si with three N behind it), HSE06 had the neutral's spin on that Si, as measured, at 6 of 6 sites, and the measured negative U at 2 of 6 sites (with no value at 1). The mean of its two levels was 1.22 eV too low (27% of the gap). This is no independent check. A 4×4 k-mesh moved r²SCAN's formation energies of seven defects by up to 0.03 eV (about 1%) in a stack on Si that is 12 Å wide, and a Si vacancy's by 0.18 eV (about 5%) in one of 11 Å. The search for forms had one round unless the method says two, and it can miss a lower one, above all in a glass. After one round, a harder search put some charge over 0.1 eV lower in r²SCAN in 18 of 70 random defects, by 0.55 eV on average (19% of those formation energies) and up to 1.3. After two, a third round did so in 8 of 50 others, by 0.47 eV on average (23% of those formation energies) and up to 1.0. A state with fewer than two unpaired electrons had our DFT code's light search for lower electronic states, and its standard one lowered none of 180 such states. In 139 defects, VASP's r²SCAN levels on the same structures differed by 0.02 eV on average (0.8% of the first layer's HSE06 gap). In 73 cases drawn at random, a wider search from another seed found a passivated form over 0.1 eV lower in r²SCAN for 21, by up to 3.44 eV (74% of its binding energy). In 69 cases, VASP's r²SCAN binding energy on the same structures differed by 0.03 eV on average (0.5%).", "notes": ["In HSE06 the valence band of amorphous Si₃N₄ reaches into the gap of Al₀.₂₅Ga₀.₇₅N, to 0.55 eV, so a level or a Fermi level under that lies in that band.", "At a level outside the gap of Al₀.₂₅Ga₀.₇₅N, one of the two charges would in time give its carrier to those bands. It stays at the defect here, since this thin cell's gap is wider or its own atoms hold it."], "conventions": "Edges, levels and orbitals count from each functional's own valence edge of Al₀.₂₅Ga₀.₇₅N, where that layer comes nearest to the bare defect. A built-in field makes that edge vary with depth, which moves any energy that changes the charge. A binding energy is what it takes to remove the passivant, and a reaction energy is negative where passivation gives energy off. An energy at an edge or at mid-gap has the Fermi level there in Al₀.₂₅Ga₀.₇₅N, and each defect in its lowest held charge. Atoms keep their numbers in the clean stack, added ones follow those, and z runs across the layers. Each near atom is at its periodic image nearest the defect, so a bond may cross the cell's edge. An IAO charge is an atom's charge in our DFT code's intrinsic atomic orbitals.", "band_edges_eV": {"HSE06": {"Al₀.₂₅Ga₀.₇₅N": {"valence": 0.0, "conduction": 3.72}, "amorphous Si₃N₄": {"valence": 0.55, "conduction": 4.99}}, "HISS": {"Al₀.₂₅Ga₀.₇₅N": {"valence": 0.0, "conduction": 4.6}, "amorphous Si₃N₄": {"valence": 0.5, "conduction": 5.78}}, "TASK": {"Al₀.₂₅Ga₀.₇₅N": {"valence": 0.0, "conduction": 3.68}, "amorphous Si₃N₄": {"valence": 0.63, "conduction": 5.15}}, "r²SCAN": {"Al₀.₂₅Ga₀.₇₅N": {"valence": 0.0, "conduction": 2.9}, "amorphous Si₃N₄": {"valence": 0.63, "conduction": 4.18}}, "G₀W₀ from HSE06, in the bulk crystal, on HSE06's scale, with no like correction to the defect's levels": {"known_error": "G₀W₀'s edges aren't shown to be better than the hybrids'. It has no vertex terms or vibrations, its gap of Si is 1.41 eV, or 26% over the 1.12 measured at room temperature, and a start from r²SCAN made seven crystals' gaps 6 to 15% narrower.", "Al₀.₂₅Ga₀.₇₅N": {"valence": -0.83, "conduction": 3.66}}}, "binding_energy_eV": {"against a free O atom": {"with both in charge +1": {"HSE06": 7.07, "HISS": 7.17, "r²SCAN": 7.46}, "with both in charge 0": {"HSE06": 7.15, "HISS": 7.46, "r²SCAN": 7.44}, "with both in charge −1": {"HSE06": 7.06, "HISS": 7.34, "r²SCAN": 7.35}, "at the valence edge": {"HSE06": 7.07, "HISS": 7.17, "r²SCAN": 7.46}, "at mid-gap": {"HSE06": 7.07, "HISS": 7.17, "r²SCAN": 7.46}, "at the conduction edge": {"HSE06": 7.06, "HISS": 7.34, "r²SCAN": 7.35}}}, "reaction_energy_at_mid-gap_eV": {"exchanging atoms with O₂ molecules": {"HSE06": -4.35, "HISS": -4.64, "r²SCAN": -4.63}, "from H₂O, giving off H₂": {"HSE06": -1.74, "HISS": -1.88, "r²SCAN": -2.15}}, "effect on the gap of Al₀.₂₅Ga₀.₇₅N": {"bare, it has a deep level in the gap; with the passivant, it has a deep level in the gap": ["HSE06", "HISS", "TASK", "r²SCAN"]}, "lowest_held_charges_as_the_Fermi_level_rises_through_that_gap": {"bare": {"HSE06": ["+1", "−1"], "HISS": ["+1", "−1"], "TASK": ["+1", "−1"], "r²SCAN": ["+1", "−1"]}, "passivated": {"HSE06": ["+1", "−1"], "HISS": ["+1", "−1"], "TASK": ["+1", "−1"], "r²SCAN": ["+1", "−1"]}}, "charge_transition_levels_eV": {"bare": {"+1/0, which are never the lowest together in HSE06": {"HSE06": 3.99, "HISS": 4.53, "TASK": 3.61, "r²SCAN": 3.21}, "+1/−1": {"HSE06": 3.2, "HISS": 3.68, "TASK": 2.78, "r²SCAN": 2.53}, "0/−1, which are never the lowest together in HSE06": {"HSE06": 2.41, "HISS": 2.82, "TASK": 1.96, "r²SCAN": 1.85}}, "passivated": {"+1/0, which are never the lowest together in HSE06": {"HSE06": 3.91, "HISS": 4.24, "TASK": 3.66, "r²SCAN": 3.22}, "+1/−1": {"HSE06": 3.21, "HISS": 3.59, "TASK": 2.87, "r²SCAN": 2.58}, "0/−1, which are never the lowest together in HSE06": {"HSE06": 2.51, "HISS": 2.94, "TASK": 2.09, "r²SCAN": 1.94}}}, "agreement_of_the_functionals": {"spread_of_the_binding_energy_at_mid-gap": "0.39 eV, or 6% of HSE06's binding energy", "all_give_the_reaction_with_the_elements_one_sign": true}, "bare_at_mid-gap_in_HSE06": [{"charge": "+1", "net_spin_moment_mu_B": 0, "atoms": [{"atom": "Si187", "bonds_angstrom": {"N251": 1.746, "N292": 1.754, "N258": 1.818, "Si226": 2.351}, "bond_angles_degrees": [103.5, 105.5, 109.4, 110.7, 113.0, 114.2], "iao_charge": 1.08, "iao_charge_in_the_clean_stack": 1.45}, {"atom": "Si192", "bonds_angstrom": {"N254": 1.72, "N251": 1.763, "N2": 1.769, "N244": 1.773}, "bond_angles_degrees": [85.9, 102.2, 112.1, 112.5, 113.9, 129.9], "iao_charge": 1.44, "iao_charge_in_the_clean_stack": 1.42}, {"atom": "Si188", "bonds_angstrom": {"N249": 1.67, "N259": 1.695, "N4": 1.752, "N7": 1.915}, "bond_angles_degrees": [95.2, 107.2, 108.6, 112.6, 115.9, 116.3], "iao_charge": 1.48, "iao_charge_in_the_clean_stack": 1.49}, {"atom": "Si226", "bonds_angstrom": {"N277": 1.696, "N179": 1.724, "N282": 1.8, "Si187": 2.351}, "bond_angles_degrees": [98.1, 100.9, 106.7, 114.5, 114.7, 122.5], "iao_charge": 1.14, "iao_charge_in_the_clean_stack": 1.49}, {"atom": "N251", "bonds_angstrom": {"Si187": 1.746, "Si192": 1.763, "Si221": 1.838}, "bond_angles_degrees": [87.9, 115.8, 128.8], "iao_charge": -1.06, "iao_charge_in_the_clean_stack": -1.05}], "distances_across_the_defect_angstrom": {"Si187–Si192": 2.97, "Si192–Si188": 4.92, "Si187–Si188": 4.97}, "new_bonds_angstrom": {"N7–Si188": 1.92, "Si187–Si226": 2.35, "Si192–N251": 1.76}, "broken_bonds_angstrom": {"Si226–N251": 3.36}, "largest_move_of_a_host_atom_angstrom": {"within 5 Å": 1.45, "beyond": 0.98}, "included_correction_for_periodic_images_eV": 0.1}], "passivated_in_HSE06": [{"charge": "+1", "net_spin_moment_mu_B": 0, "atoms": [{"atom": "O293", "bonds_angstrom": {"Si192": 1.618, "Si187": 1.625}, "bond_angles_degrees": [118.4], "iao_charge": -0.88}], "new_bonds_angstrom": {"N7–Si188": 1.92, "Si187–O293": 1.62, "Si192–O293": 1.62}, "largest_move_of_a_host_atom_angstrom": {"within 5 Å": 1.47, "beyond": 0.63}, "included_correction_for_periodic_images_eV": 0.09, "near_atoms_angstrom": {"O293": [0.16, 0.1, 0.0], "Si187": [0.0, -0.45, -1.53], "Si192": [-0.78, 1.32, 0.48], "N251": [-1.61, -1.09, -1.5], "N2": [-0.54, 1.3, 2.19], "N244": [-2.47, 1.03, -0.04], "N258": [0.32, 0.99, -2.51], "N292": [1.15, -1.67, -1.88], "N254": [-0.23, 2.77, -0.2], "Si221": [-2.74, -0.76, -0.09], "Al16": [-0.9, -0.53, 2.72], "N1": [0.35, -1.77, 2.34], "Si190": [0.12, 2.63, -1.92], "H172": [-0.97, -2.79, -1.46], "N9": [-2.64, -1.0, 1.82], "N249": [3.3, -1.13, 0.02], "Si188": [3.81, 0.16, 0.95]}}, {"charge": "0", "net_spin_moment_mu_B": 1, "atoms": [{"atom": "O293", "bonds_angstrom": {"Si192": 1.62, "Si187": 1.629}, "bond_angles_degrees": [120.1], "iao_charge": -0.87}, {"atom": "Si188", "bonds_angstrom": {"N259": 1.708, "N249": 1.72, "N4": 1.728}, "bond_angles_degrees": [108.8, 110.2, 113.3], "iao_charge": 1.13, "iao_charge_in_the_clean_stack": 1.49}], "new_bonds_angstrom": {"Si187–O293": 1.63, "Si192–O293": 1.62}, "largest_move_of_a_host_atom_angstrom": {"within 5 Å": 0.28, "beyond": 0.18}, "hirshfeld_spins": {"Si188": 0.51}, "hyperfine_couplings_MHz": [{"atom": "Si188", "isotope": "Si-29", "isotropic": -896.1, "principal_values": [-1020.9, -834.2, -833.2]}, {"atom": "O293", "isotope": "O-17", "isotropic": -69.8, "principal_values": [-85.9, -61.8, -61.7]}, {"atom": "N259", "isotope": "N-14", "isotropic": 34.5, "principal_values": [30.9, 31.2, 41.3]}, {"atom": "N4", "isotope": "N-14", "isotropic": 26.7, "principal_values": [23.2, 23.6, 33.3]}], "localised_orbitals": [{"eV": 2.38, "spin": "up", "filling": 1.0, "share_on_the_near_atoms": 0.67, "largest_shares": {"Si188": 0.47, "N259": 0.09, "O293": 0.09, "N4": 0.08}}], "included_correction_for_periodic_images_eV": 0.0}, {"charge": "−1", "net_spin_moment_mu_B": 0, "atoms": [{"atom": "O293", "bonds_angstrom": {"Si187": 1.616, "Si192": 1.63}, "bond_angles_degrees": [126.4], "iao_charge": -0.9}, {"atom": "Si192", "bonds_angstrom": {"O293": 1.63, "N254": 1.709, "N2": 1.742, "Si188": 2.373}, "bond_angles_degrees": [94.2, 103.4, 108.1, 111.2, 112.2, 124.7], "iao_charge": 1.19, "iao_charge_in_the_clean_stack": 1.42}, {"atom": "N244", "bonds_angstrom": {"Si221": 1.635, "Si219": 1.646}, "bond_angles_degrees": [152.6], "iao_charge": -1.18, "iao_charge_in_the_clean_stack": -1.06}], "new_bonds_angstrom": {"Si187–O293": 1.62, "Si188–Si192": 2.37, "Si192–O293": 1.63}, "broken_bonds_angstrom": {"Si192–N244": 3.59}, "largest_move_of_a_host_atom_angstrom": {"within 5 Å": 0.96, "beyond": 0.28}, "included_correction_for_periodic_images_eV": 0.11}], "higher_forms_with_the_passivant": {"charge +1": {"r²SCAN": [{"eV_higher": 4.29, "net_spin_moment_mu_B": 0, "new_bonds_angstrom": {"N7–Si188": 1.94, "Si187–Si226": 2.29, "Si192–O293": 1.66, "N251–O293": 1.5}, "broken_bonds_angstrom": {"Si226–N251": 3.13}}]}, "charge 0": {"r²SCAN": [{"eV_higher": 0.37, "net_spin_moment_mu_B": 1, "new_bonds_angstrom": {"Si187–O293": 1.73, "Si188–O293": 1.69, "Si192–O293": 2.18}}, {"eV_higher": 0.96, "net_spin_moment_mu_B": 1, "new_bonds_angstrom": {"Si187–O293": 1.62, "Si188–Si192": 2.38, "Si192–O293": 1.64}, "broken_bonds_angstrom": {"Si192–N244": 3.7}}]}, "charge −1": {"r²SCAN": [{"eV_higher": 0.34, "net_spin_moment_mu_B": 0, "new_bonds_angstrom": {"Si187–Si192": 2.34, "Si188–O293": 1.59, "Si192–O293": 1.62}, "broken_bonds_angstrom": {"Si192–N244": 2.85}}, {"eV_higher": 0.61, "net_spin_moment_mu_B": 0, "new_bonds_angstrom": {"Si187–Si192": 2.31, "Si187–O293": 1.76, "Si188–O293": 1.6, "Si223–N250": 2.23}}, {"eV_higher": 1.63, "net_spin_moment_mu_B": 0, "new_bonds_angstrom": {"Si187–O293": 1.63, "Si192–O293": 1.62}}, {"eV_higher": 4.0, "net_spin_moment_mu_B": 0, "new_bonds_angstrom": {"Al16–O293": 2.15, "Si187–Si226": 2.28, "Si188–Si192": 2.4, "Si192–O293": 1.68, "N251–O293": 1.45}, "broken_bonds_angstrom": {"Si192–N244": 3.53, "Si226–N251": 3.12}}]}}, "charges_tried_and_not_held_with_the_passivant": {"r²SCAN": {"+3": "a hole lay in the stack's own filled states, wholly or in part", "+2": "a hole lay in the stack's own filled states, wholly or in part"}}, "run_times": ["r²SCAN relaxation in our DFT code, 18 runs (291 to 292 atoms): 58 to 775 s each on 16 vCPUs (AMD EPYC, Intel Xeon).", "search of the defect's forms with the learned potential PET-MAD, 4 runs (291 to 292 atoms): 395 to 610 s each on 16 vCPUs (AMD EPYC).", "r²SCAN single point with a search for lower states in our DFT code, 4 runs (291 to 292 atoms): 137 to 275 s each on 16 vCPUs (AMD EPYC, Intel Xeon).", "r²SCAN rough single points on the proposed forms in our DFT code, 4 runs (291 to 292 atoms): 101 to 145 s each on 16 vCPUs (AMD EPYC, AMD EPYC 9755, Intel Xeon).", "relaxations with a learned potential, and not DFT, 12 runs (291 to 292 atoms): 4 to 20 s each on one shared H100.", "HSE06 relaxation in our DFT code, 3 runs (291 to 292 atoms): 342 to 475 s each on 16 vCPUs (AMD EPYC, Intel Xeon).", "HSE06 single point with a search for lower states in our DFT code, 4 runs (291 to 292 atoms): 33 to 54 s each on one H200.", "HSE06 relaxation in our DFT code (291 atoms): 387 s on 32 vCPUs (AMD EPYC).", "r²SCAN relaxation in our DFT code, 26 runs (291 to 292 atoms): 11 to 29 s each on one H100.", "r²SCAN single point with a search for lower states in our DFT code, 6 runs (291 to 292 atoms): 13 to 22 s each on one H100.", "HSE06 relaxation in our DFT code, 4 runs (291 to 292 atoms): 14 to 26 s each on one H100.", "HSE06 single point with a search for lower states in our DFT code, 4 runs (291 to 292 atoms): 36 to 43 s each on one H100.", "HISS single point with a search for lower states in our DFT code, 4 runs (291 to 292 atoms): 51 to 61 s each on one H100.", "HISS single point with a search for lower states in our DFT code, 3 runs (291 to 292 atoms): 49 to 61 s each on one H200.", "TASK single point with a search for lower states in our DFT code, 4 runs (291 to 292 atoms): 12 to 15 s each on one H100.", "TASK single point with a search for lower states in our DFT code, 3 runs (291 to 292 atoms): 134 to 213 s each on 16 vCPUs (AMD EPYC, Intel Xeon)."]}